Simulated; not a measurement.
{"formula": "LaCeSi", "space_group": "I4/mmm", "property": "optical response and colour of a metal", "method": {"name": "r²SCAN", "program": "dft", "known_error": "In our tests on 21 metals, its reflectance near 633 nm missed the measured one by 4 percentage points in the median, but by 19 to 28 in copper, TiN and AuAl₂, and in an earlier test by 38 in VN."}, "notes": ["The spectrum is that of independent particles, without local fields or spin–orbit coupling. The free electrons' damping isn't calculated, but taken as 0.1 eV. The transitions between bands are smeared by 0.1 eV, and their lifetimes, which would smooth peaks and dips, are left out.", "A reflectance is a flat surface's at normal incidence, and the colour is that of its mirror reflection in daylight. They and ε are means over polarisations. The film is free-standing and has that mean ε, and the sunlight is AM1.5G. The sphere is far smaller than the wavelength, and a value for a range is a mean over photon energy.", "These are the figures of the magnetic order that is given, and can change much with that order. The plasma energy and colour can be far off if the moments are false. Correlation, which makes the electrons of a narrow f band heavier, is left out, so the real plasma energies are probably lower. r²SCAN misplaces the f levels of La and Ce, so the transitions from or to them are unreliable.", "The lowest plasmon is taken as the first energy at which ε₁ rises through zero with an ε₂ under 2, or under 5 if that zero is sharp. The strongest peak of energy loss can lie far higher. Over 8 eV ε₁ often grazes zero, so the plasmon can be many eV wide, and another zero could have counted. Its energy hasn't been tested against measurement.", "The remaining notes are on the crystal's structure and ground state.", "r²SCAN leaves the 4f electron of trivalent Ce at the Fermi level, which can make an insulator a metal. A partly filled 4f shell has several states in r²SCAN, and a calculation can end in one that is up to 0.1 eV per atom above the lowest.", "r²SCAN can give a metal moments that are too large, or that the real one lacks, and can choose the wrong order."], "caution": "The crystal's structure or ground state is in some doubt; see the notes after the results.", "structure": {"cell": {"a": 4.412, "c": 17.045}, "sites": [["La", "4e", 0, 0, 0.1803], ["Ce", "4c", 0, 0.5, 0], ["Si", "4e", 0, 0, 0.3707]], "relaxed_in": "r²SCAN", "starting_structure": "a calculated one from the Alexandria database"}, "values": {"unscreened_plasma_energy_of_free_electrons_eV": 2.25, "least_unscreened_plasma_energy_over_polarisations_eV": 1.73, "polarisation_of_plasmon_and_onset": "across c", "lowest_plasmon_eV": 12.72, "interband_onset_eV": null, "reflectance_percent": {"450 nm": 51, "550 nm": 54, "633 nm": 53, "650 nm": 54}, "permittivity_at_633_nm": {"ε1": 0.04, "ε2": 19}, "interband_ε2": {"0.5 eV": 64, "0.75 eV": 34, "1 eV": 35, "1.25 eV": 28, "1.5 eV": 25, "2 eV": 19, "3 eV": 12, "5 eV": 7.8}, "colour_CIELAB": {"L*": 78, "a*": -2, "b*": 2, "C*": 3}, "sunlight_absorbed_by_an_opaque_piece_percent": 44, "daylight_through_a_10_nm_film_percent": 24, "width_of_hyperbolic_range_eV": 0.0, "absorption_of_a_small_sphere_in_water_um2_per_um3": {"400 to 700 nm": 17, "700 to 1350 nm": 5.2}, "mean_interband_ε2_from_800_to_2500_nm": 34}, "ground_state": {"method": "r²SCAN", "program": "dft", "energy_above_hull_meV_per_atom": 6, "magnetic_order": "ferromagnetic"}, "notes_on_the_results": {"notes": ["The free electrons' plasma energy is 2.25 eV (2.5 across c and 1.7 along c). The plasmon is given for light polarised across c, where the crystal conducts best. That polarisation's ε₁ first rises through zero at 0.70 eV, but with an ε₂ of 36 that is too damped to count as a plasmon. The lowest zero that is sharp, or has little loss, is the plasmon at 12.72 eV.", "For light polarised across c, the ε₂ of the transitions between bands is already over 1 at 0.3 eV, the lowest energy that is looked at, so no onset is given. A clear window, in which it stays under 1 just above the plasmon, is looked for only where the plasmon lies under 5 eV.", "At 633 nm, by axis, ε is −1.2 + 21i across c and 2.5 + 17i along c. Depending on the polarisation, it reflects 55% across c and 48% along c, a contrast of 7 points.", "The absorption of a small sphere of it in water has no strong, clear peak between 0.5 and 5 eV, but rises to 64 μm² per μm³ by 5 eV. The sphere's plasmon needs ε₁ near −3.5 and a small ε₂.", "From 4.11 eV to 5.04 eV, ε₁ is negative for one polarisation and positive for another, and that is the widest of several such stretches. But to count as hyperbolic it has to be larger in size than ε₂ in both, and no such range is 0.05 eV wide. Within that stretch it comes nearest at 4.32 eV, where ε is 1.3 + 7.3i across c and −2.9 + 7.9i along c.", "The remaining notes are on the crystal's structure and ground state.", "The crystal lies 6 meV per atom above another structure of this formula, one built by analogy with a form of LaScSi, in space group Imm2."]}, "run_times": {"this_property": ["r²SCAN single point with independent-particle optics (6 atoms, 512 k-points, 94 empty bands, k·p interpolation between the k-points, spin-polarised): 43 min on 4 vCPUs (Intel Xeon)."]}}